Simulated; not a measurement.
{"formula": "AgBiMo2O8", "space_group": "I-4", "property": "Seebeck coefficient against doping and temperature", "of": {"carriers": "holes"}, "method": {"name": "Boltzmann equation at a constant relaxation time, on r²SCAN's bands with spin–orbit coupling", "program": "The DFT code and BoltzTraP2 26.3.1", "known_error": "In our only tests with gaps over 1 eV in r²SCAN, on three oxides and TiCoSb, whose gaps reach 2.2 eV, it fell short of all 14 measured coefficients, typically by a third."}, "notes": ["BoltzTraP2 interpolated the bands from 153 k-points that symmetry leaves distinct, and misses further points near the edges by about 1 meV.", "Each mass is that of one parabolic band with as many holes and the same conductivity or Seebeck coefficient.", "The values without an axis are for grains of all orientations side by side.", "While one sign of carrier conducts, the coefficient depends on how the relaxation time changes with energy, and not on its length. The second set of values has scattering in proportion to the density of states, which in doped crystals missed measurements by more, nearly always falling short, and sometimes had the wrong sign.", "Doping only moves the Fermi level in the static crystal's bands, which is crude at 10²¹ per cm³. Phonon drag and polarons are left out, and whether the crystal can be so doped or so heated isn't calculated.", "The remaining notes are on the crystal's structure and ground state.", "r²SCAN puts Cu's and Ag's filled d levels too high, so such a compound's gap is typically 0.8 to 1.5 eV too narrow, and can close.", "With spin–orbit coupling a gap in r²SCAN is usually too narrow, so it needn't be nearer the real one than the gap without."], "caution": "Some of these results are doubtful; see the notes after them.", "structure": {"cell": {"a": 5.286, "c": 11.486}, "sites": [["Ag", "2a", 0, 0, 0], ["Bi", "2c", 0, 0.5, 0.25], ["Mo", "2b", 0, 0, 0.5], ["Mo", "2d", 0, 0.5, 0.75], ["O", "8g", 0.1443, 0.238, 0.4126], ["O", "8g", 0.1559, 0.7398, 0.8319]], "relaxed_in": "r²SCAN", "starting_structure": "a calculated one from the Open Quantum Materials Database"}, "values": {"net_doping_per_cm3": [1e+18, 1e+19, 1e+20, 1e+21], "seebeck_coefficient_microvolt_per_K": {"300 K": [783, 584, 386, 185], "600 K": [832, 634, 435, 236], "900 K": [862, 664, 465, 267]}, "seebeck_coefficient_with_scattering_by_density_of_states_microvolt_per_K": {"300 K": [781, 583, 385, 193], "600 K": [825, 626, 428, 227], "900 K": [846, 651, 452, 252]}, "seebeck_coefficient_by_axis_microvolt_per_K": {"a": {"300 K": [788, 590, 391, 190], "600 K": [834, 635, 437, 237], "900 K": [862, 664, 466, 267]}, "c": {"300 K": [738, 540, 341, 146], "600 K": [814, 616, 418, 223], "900 K": [859, 663, 465, 269]}}, "conductivity_over_relaxation_time_1e18_per_ohm_m_s": {"300 K": [0.0026, 0.026, 0.26, 2.5], "600 K": [0.002, 0.02, 0.2, 1.9], "900 K": [0.0016, 0.016, 0.16, 1.6]}, "conductivity_over_relaxation_time_by_axis_1e18_per_ohm_m_s": {"a": {"300 K": [0.0035, 0.035, 0.35, 3.4], "600 K": [0.0028, 0.028, 0.28, 2.7], "900 K": [0.0022, 0.022, 0.22, 2.2]}, "c": {"300 K": [0.00089, 0.0088, 0.087, 0.7], "600 K": [0.00053, 0.0053, 0.052, 0.48], "900 K": [0.00041, 0.0041, 0.04, 0.38]}}, "fermi_level_below_the_valence_band_top_eV": {"300 K": [-0.18, -0.12, -0.06, 0.0], "600 K": [-0.41, -0.29, -0.17, -0.05], "900 K": [-0.65, -0.47, -0.3, -0.11]}, "conductivity_mass_in_electron_masses": {"300 K": [11, 11, 11, 11], "600 K": [14, 14, 14, 15], "900 K": [17, 17, 17, 18]}, "seebeck_mass_in_electron_masses": {"300 K": [9.4, 9.4, 9.3, 8.4], "600 K": [6.9, 6.9, 6.8, 6.5], "900 K": [5.8, 5.8, 5.8, 5.6]}, "highest_power_factor_over_relaxation_time_1e10_W_per_m_K2_s": {"300 K": 8.5, "600 K": 11, "900 K": 11}, "doping_at_that_power_factor_per_cm3": {"300 K": 1e+21, "600 K": 1e+21, "900 K": 1e+21}, "seebeck_coefficient_at_that_power_factor_microvolt_per_K": {"300 K": 189, "600 K": 236, "900 K": 267}, "gap_of_these_bands_eV": 1.93}, "ground_state": {"method": "r²SCAN", "program": "dft", "energy_above_hull_meV_per_atom": 0, "magnetic_order": "none"}, "notes_on_the_results": {"notes": ["The holes are so heavy that they may hop rather than move in bands, which the calculation assumes.", "The bands have a gap of 1.93 eV, against a gap of 2.37 eV without spin–orbit coupling.", "Within 0.3 eV of their top, the valence bands have maxima at a point near k = (0.14, 0.12, 1) (one valley, in one spin–orbit branch), at the zone-boundary point k = (0, 0, 1) (one valley, in one spin–orbit branch, 0.02 eV lower), at a point near k = (0.17, 0.17, 1) (one valley, in one spin–orbit branch, 0.14 eV lower), at the zone-boundary point k = (0, 0, 1) (one valley, in one spin–orbit branch, 0.20 eV lower) and further off at other points. Here k is in the reciprocal axes of the conventional cell. Valleys with a barrier of under 15 meV between them count as one. Where the coupling parts the spins, a valley that is named for a point may lie beside it.", "The highest power factor is sought among the dopings of 10¹⁷ to 10²¹ per cm³ that give the coefficient the carriers' own sign, and leave the Fermi level within 0.5 eV of the gap. At 600 and 900 K it is still rising at one of those limits."]}, "run_times": {"this_property": ["r²SCAN+SOC single point with band energies, 2 runs (12 atoms, 75 k-points): 13 s (bands at 39 k-points) and 28 s (bands at 154 k-points) on 16 vCPUs (AMD EPYC).", "BoltzTraP2, band interpolation and Boltzmann transport (12 atoms, 16 bands, 153 irreducible k-points): 6 s on 4 vCPUs (Intel Xeon).", "BoltzTraP2, band interpolation and search for valleys (12 atoms, 16 bands, 153 irreducible k-points): 3 s on 4 vCPUs (Intel Xeon).", "Together these used 12 vCPU-minutes."]}}